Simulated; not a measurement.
{"formula": "Ba2LaTaO6", "space_group": "C2/m", "property": "band gap under pressure", "method": {"name": "r²SCAN, from cells of slightly less and more volume with the shape and atoms relaxed, at 0 K", "program": "dft", "known_error": "In our tests of r²SCAN on nine mostly stiff crystals without moments, the gap's dE/d ln V was on average 1.0 eV from the measured one and its dE/dP 7 meV per GPa, though a soft crystal's error per GPa can be many times that."}, "notes": ["The slopes leave out spin–orbit coupling, which can change them.", "The remaining notes are on the crystal's structure and ground state.", "In a wide-gap oxide of Ti, V, Nb, Ta, Mo or W, the gap in r²SCAN is typically 0 to 15% below the measured edge of absorption, by our tests."], "structure": {"cell": {"a": 10.533, "b": 6.095, "c": 6.169, "beta": 125.15}, "sites": [["Ba", "4i", 0.2479, 0, 0.7412], ["La", "2a", 0, 0, 0], ["Ta", "2d", 0, 0.5, 0.5], ["O", "4i", 0.2738, 0, 0.2024], ["O", "8j", 0.0394, 0.269, 0.3145]], "relaxed_in": "r²SCAN", "starting_structure": "a calculated one from the Materials Project"}, "values": {"gap_slope_with_pressure_meV_per_GPa": 11.7, "gap_slope_with_log_volume_eV": -1.53, "least_direct_gap_slope_with_log_volume_eV": -3.03, "hydrostatic_bulk_modulus_GPa": 131}, "ground_state": {"method": "r²SCAN", "program": "dft", "energy_above_hull_meV_per_atom": 0, "band_gap_eV": 4.13, "band_gap_with_spin_orbit_eV": 4.12, "magnetic_order": "none"}, "notes_on_the_results": {"notes": ["With 2% less and more volume (steps of 0.02 in ln V), and the shape and atoms relaxed, the pressure changes by +2.72 and −2.50 GPa, which is a bulk modulus of 131 GPa. Each 1% of volume changes a by 0.34%, b by 0.38% and c by 0.25%, and the angles too.", "The r²SCAN gap changes by +28 meV when squeezed and by −33 meV when stretched, so dE/d ln V is −1.53 eV and dE/dP is 11.7 meV per GPa.", "The least direct gap changes by +60 meV when squeezed and by −61 meV when stretched, so its dE/d ln V is −3.03 eV and its dE/dP is 23.2 meV per GPa."]}, "run_times": {"this_property": ["r²SCAN relaxation in a fixed cell, 7 runs (10 atoms, 6×6×6 k-mesh): from 9 s (3 steps) to 38 s (6 steps) on 16 vCPUs, summing to 2.6 min.", "r²SCAN single point with band energies, 3 runs (10 atoms, bands at 75 k-points): from 10 s (4×4×4 k-mesh) to 10 s (60 k-points) on 4 vCPUs (AMD EPYC), summing to 30 s.", "Together these used 44 vCPU-minutes."]}}